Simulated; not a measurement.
{"formula": "Cu3PSe4", "space_group": "I-42m", "property": "band gap", "method": {"name": "HSE06, without phonons or spin–orbit coupling, but for the values that name the coupling", "program": "dft", "known_error": "In our tests on 80 compounds of Cu or Ag, HSE06 missed the measured gap by 0.35 eV on average, and was usually too narrow."}, "notes": ["The change that spin–orbit coupling makes to the gap is from HSE06 made self-consistent with it.", "Coordinates of k are in the reciprocal axes of the conventional cell."], "structure": {"cell": {"a": 5.497, "c": 10.826}, "sites": [["Cu", "2a", 0, 0, 0], ["Cu", "4d", 0, 0.5, 0.25], ["P", "2b", 0, 0, 0.5], ["Se", "8i", 0.239, 0.239, 0.3767]], "relaxed_in": "r²SCAN", "starting_structure": "a calculated one from the Open Quantum Materials Database"}, "values": {"band_gap_eV": 0.95, "gap_type": "indirect", "valence_top_at": "Γ", "conduction_bottom_at": "zone-boundary point k = (0.5, 0.5, 0)", "least_direct_gap_eV": 1.01, "least_direct_gap_at": "Γ", "band_gap_with_spin_orbit_eV": 0.88, "least_direct_gap_with_spin_orbit_eV": 0.93}, "measured": ["Measured on Cu3PSe4 (Pmn21): band gap 1.35 eV (optical band gap).", "Measured on Cu3PSe4 (Pmn21): band gap 1.4 eV (powder, 295 K, diffuse reflectance).", "Measured on Cu3PSe4 (Pmn21): optical gap 1.4 eV (at room temperature, by diffuse reflectance, on a powder)."], "ground_state": {"method": "r²SCAN", "program": "dft", "energy_above_hull_meV_per_atom": 0, "band_gap_eV": 0.28, "magnetic_order": "none"}, "run_times": {"this_property": ["HSE06 single point with band energies (8 atoms, 5×5×5 k-mesh, bands at 3 k-points): 42 s on 16 vCPUs (AMD EPYC).", "HSE06 single point (8 atoms, 5×5×5 k-mesh): 34 s on 16 vCPUs (AMD EPYC).", "r²SCAN+SOC single point with band energies (8 atoms, 75 k-points, with a search for the band edges over many further k-points): 12 s on 16 vCPUs (AMD EPYC).", "HSE06+SOC single point with band energies, 2 runs (8 atoms, 5×5×5 k-mesh): 2.9 min (bands at 1 k-point) and 4.1 min (bands at 3 k-points) on 32 vCPUs (AMD EPYC).", "Together these used 4.1 vCPU-hours."]}}